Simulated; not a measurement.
{"formula": "SrMg2Al9", "space_group": "R-3m", "property": "plasma frequency and Fermi velocity", "method": {"name": "r²SCAN", "program": "The DFT code and BoltzTraP2 26.3.1", "known_error": "In our tests on 28 metals, its plasma frequencies missed the measured ones by 13% in the median and were mostly too high, most of all in the magnets Fe and FeSn, at 1.7 and 2.6 times the measured."}, "notes": ["BoltzTraP2 interpolated the bands from 1794 irreducible k-points. The sums over the Fermi surface are at 300 K, without spin–orbit coupling. The plasma frequency is Drude's, unscreened. All electrons are taken to have one mean free path λ, which isn't calculated. Correlations that make electrons heavier are left out."], "values": {"plasma_frequency_eV": 6.0, "rms_fermi_velocity_1e5_m_per_s": 7.86, "resistivity_times_mean_free_path_1e-16_ohm_m2": 11.5, "lowest_plasma_frequency_eV": 5.78, "highest_plasma_frequency_eV": 6.42, "resistivity_times_mean_free_path_along_best_axis_1e-16_ohm_m2": 10.2, "resistivity_times_mean_free_path_along_worst_axis_1e-16_ohm_m2": 12.2}, "structure": {"cell": {"a": 5.559, "c": 26.222}, "sites": [["Sr", "3a", 0, 0, 0], ["Mg", "6c", 0, 0, 0.145], ["Al", "3b", 0, 0, 0.5], ["Al", "6c", 0, 0, 0.335], ["Al", "18h", 0.1638, 0.8362, 0.2481]], "relaxed_in": "r²SCAN", "starting_structure": "a calculated one from the Alexandria database"}, "ground_state": {"method": "r²SCAN", "program": "dft", "energy_above_hull_meV_per_atom": 54, "magnetic_order": "none"}, "notes_on_the_results": {"notes": ["The plasma frequency is 5.78 eV in the ab plane and 6.42 along c, with a root mean square of 6.00. On their own k-mesh, these sums have 0.43 states per eV and atom at the Fermi level.", "The resistivity times λ is 12.2 × 10⁻¹⁶ Ω m² in the ab plane and 10.2 along c, with a harmonic mean of 11.5."]}, "run_times": {"this_property": ["r²SCAN single point with band energies (12 atoms, 196 k-points, bands at 42 k-points): 10 s on 4 vCPUs (AMD EPYC).", "r²SCAN single point with band energies, 8 runs (12 atoms, 196 k-points): from 8 s (bands at 98 k-points) to 27 s (bands at 1,794 k-points) on 16 vCPUs (AMD EPYC), summing to 1.7 min.", "BoltzTraP2, band interpolation and Boltzmann transport, 5 runs (12 atoms): from 10 s (8 bands, 42 irreducible k-points) to 43 s (9 bands, 1,794 irreducible k-points) on 4 vCPUs (AMD EPYC), summing to 95 s.", "Together these used 34 vCPU-minutes."]}}